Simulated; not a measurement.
{"formula": "RbLuP2O7", "space_group": "P2_1/c", "property": "spin–orbit splittings at the band edges", "method": {"name": "r²SCAN with spin–orbit coupling", "program": "dft", "known_error": "In our tests on 11 semiconductors with no atom heavier than tellurium, r²SCAN's split-off energies were typically 5% under the measured ones (in Carrier and Wei, arXiv:cond-mat/0403409), while its gaps are usually too narrow, and its spin splittings have had only one test against measurement (Sakano et al., arXiv:1205.3005)."}, "notes": ["The bands, and so the gap, were made self-consistent with spin–orbit coupling, with no atom moved.", "The crystal has an inversion, which with time reversal keeps every level twofold, so no band's spins are split.", "r²SCAN puts lutetium's filled 4f level too high, so it may form the valence top here or mix into it, where a real crystal's doesn't.", "Coordinates of k are in the reciprocal axes of the conventional cell.", "The remaining notes are on the crystal's structure and ground state.", "The gap in r²SCAN is typically 20 to 30% too narrow, by our tests."], "values": {"r²SCAN_gap_without_the_coupling_eV": 5.78, "r²SCAN_gap_with_the_coupling_eV": 5.73, "valence_top_at": "zone-boundary point k = (0.5, 0, 0)", "conduction_bottom_at": "Γ", "valence_spin_splitting_meV": 0, "valence_spin_splitting_coefficient_α_eV_Å": 0, "conduction_spin_splitting_meV": 0, "conduction_spin_splitting_coefficient_α_eV_Å": 0}, "structure": {"cell": {"a": 7.693, "b": 10.798, "c": 8.637, "beta": 105.54}, "sites": [["Rb", "4e", 0.1868, 0.1792, 0.0594], ["Lu", "4e", 0.2345, 0.5977, 0.2542], ["P", "4e", 0.1305, 0.5997, 0.8199], ["P", "4e", 0.4361, 0.6371, 0.6878], ["O", "4e", 0.0075, 0.5015, 0.7205], ["O", "4e", 0.0777, 0.7285, 0.7514], ["O", "4e", 0.1421, 0.5917, 0.9961], ["O", "4e", 0.3301, 0.569, 0.803], ["O", "4e", 0.3287, 0.6094, 0.5172], ["O", "4e", 0.3779, 0.0786, 0.7681], ["O", "4e", 0.4485, 0.7263, 0.2314]], "relaxed_in": "r²SCAN", "starting_structure": "a calculated one from the Materials Project"}, "ground_state": {"method": "r²SCAN", "program": "dft", "energy_above_hull_meV_per_atom": 0, "magnetic_order": "none"}, "notes_on_the_results": {"notes": ["Without the coupling, neither edge is a threefold level that lies clear of the other bands, so no split-off energy is given."]}, "run_times": {"this_property": ["r²SCAN+SOC single point with band energies (44 atoms, 16 k-points, with a search for the band edges over many further k-points): 57 s on 16 vCPUs (AMD EPYC)."]}}